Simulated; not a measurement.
{"step": "SiH3* → SiH2* + H*", "face": "ScSi(010)", "about": "Part of a network of reactions for the thermal atomic layer deposition of ScSi on itself. The slab was cut from the crystal at rev-vdW-DF2's lattice (a = 3.975, b = 9.870, c = 3.658 Å), and is 7.6 Å thick, with its lowest 50% of atoms held and Sc and Si outermost. In rev-vdW-DF2 it had the lowest surface energy of 26 endings of 9 low-index faces that aren't polar, each in its smallest cell, at chemical potentials midway between those of the film's equilibria with its two neighbouring solids. In rev-vdW-DF2's tests of this slab with Cl, CO and an adatom, a finer k-mesh than the energies' moved an energy of adsorption by up to 0.01 eV (0.6%), a wider cell (where the site was the same) by 0.007 eV (0.3%), and more held layers by 0.02 eV (1.1%), where the percentages are of those energies' mean size. Its low work function can bring the program's warning of density in the vacuum, but 7.5 Å more vacuum moved the energies of HN(CH₃)₂, CH₃ and Br by at most 0.001 eV (0.1% of their binding).", "method": "Plane-wave PAW DFT in our DFT code. rev-vdW-DF2 made the structures and vibrations, from starts that learned potentials proposed, and r²SCAN+rVV10, optB88-vdW and RPBE are single points on those structures. optB88-vdW is close kin to rev-vdW-DF2, so their agreement shows little, and RPBE has no dispersion, so it binds large fragments too weakly. A star marks what is adsorbed. Each fragment is alone in its cell on a clean face, where a film that grows is crowded and rough. Energies are electronic, with no zero-point energy unless they say so. The slab is Sc32Si32, with its lowest 32 atoms held, in a cell of 1.16 nm² by 25 Å, with a dipole correction. Its k-mesh is 2×2 shifted for structures and 3×3 for energies, which are extrapolated from a Gaussian smearing of 0.2 eV. Each energy had a search for lower electronic states. rev-vdW-DF2's also tested for a magnet, and the other methods have spin only where it found one. Wavenumbers are with the slab held still, so by the reduced mass the stretch of a bond to one of its atoms is too low, by up to about half where that atom is much the lighter. Reactants and products are each at their lowest found, and apart, from runs that aren't among those timed here. Atoms count as bonded within 1.22 times the sum of their covalent radii plus 0.1 Å, and hollows of different stacking aren't told apart.", "search": "The learned potential PET-MAD began 18 scans and 40 guesses with the bonds half made, and refined the lowest, which it also tried at 24 other places. Another learned potential climbed from 32 copies of the lowest tops. DFT tried 4 of the lowest paths, and a lower one may exist. Moves between sites and conformers are taken to be faster than the step. One calculator jumped between all these structures, which is the likely cause of any warning on its trajectory's energy.", "known_errors": ["Against 15 barriers of small molecules on Ru, Rh, Ir and NiAl, derived from measurements (three are those of functionals that match molecular beams, one of them RPBE), the mean absolute error was 0.41 eV (46% of the mean size) in rev-vdW-DF2, 0.50 (55%) in r²SCAN+rVV10, 0.35 (39%) in optB88-vdW and 0.16 (18%) in RPBE. On average rev-vdW-DF2 put the 7 from the gas 0.56 eV (77%) too low, the 5 splittings on the surface 0.29 eV (31%) too low and the 3 recombinations 0.28 eV (22%) too high. In rev-vdW-DF2, 29 differences between them of over 0.2 eV (0.87 on average) were 58% off, and 86% had the right sign. So rev-vdW-DF2 missed our pass mark (0.2 eV and 25%, with differences under 50% off and 85% right in sign). RPBE met it. Trends between faces are barely tested. No measured case had a halogen, a precursor or a large ligand, or was on Mo or a silicide.", "A random 162 steps were searched again on PET-MAD alone, about three times as hard and from another seed. In rev-vdW-DF2 its top was over 0.1 eV lower (about 14% of a typical barrier) in 24, and that much higher in 11. Only 10 of the lower ones were converged saddles that lead to the products, and those were at most 0.5 eV lower.", "As a test of the program alone, VASP made r²SCAN+rVV10 single points on the same structures for 1099 steps of smaller fragments without spin. Its barriers differed from our DFT code's by a mean 0.004 eV (0.6% of their mean size), and by at most 0.03."], "outcome": "The top is a saddle that was converged on DFT's forces, with a negative curvature along its mode. DFT relaxations from its two sides gave the structures before and after it. Those could stop at 0.05 eV/Å, so either may be a shelf and no true minimum.", "top_above_the_reactants_eV": {"rev-vdW-DF2": 0.23, "r²SCAN+rVV10": 0.24, "optB88-vdW": 0.31, "RPBE": 0.41, "range": "0.18 eV, 61% of their mean size (0.08 eV without RPBE)"}, "reaction_energy_eV": {"rev-vdW-DF2": -0.17, "r²SCAN+rVV10": -0.18, "optB88-vdW": -0.1, "RPBE": -0.03, "range": "0.15 eV, 125% of their mean size (0.08 eV without RPBE)", "signs": "too near zero to tell"}, "rates": {"about": "By transition-state theory, at kT/h over the highest in free energy of the top and the two sides, with no tunnelling, diffusion or count of equivalent paths. Where two fragments meet, a constant is per site, and is to be multiplied by both coverages. The adsorbate's atoms vibrate harmonically on a rigid slab, with imaginary modes and those under 50 cm⁻¹ raised to that, which understates the entropy of what is loosely bound.", "°C": [200, 300, 400], "forward": {"rev-vdW-DF2_zero_point_change_to_the_top_eV": -0.1, "rev-vdW-DF2_prefactor_over_the_top_at_300_°C_per_s": "1.1e+12", "log10_rate_constant_per_s": {"rev-vdW-DF2": [10.7, 10.9, 11.1], "r²SCAN+rVV10": [10.5, 10.8, 11.0], "optB88-vdW": [9.8, 10.2, 10.5], "RPBE": [8.7, 9.3, 9.7], "range": [2.0, 1.6, 1.4], "range_without_RPBE": [0.9, 0.7, 0.6]}}, "backward": {"rev-vdW-DF2_zero_point_change_to_the_top_eV": 0.03, "rev-vdW-DF2_prefactor_over_the_top_at_300_°C_per_s": "9.0e+12", "log10_rate_constant_per_s": {"rev-vdW-DF2": [8.3, 9.1, 9.7], "r²SCAN+rVV10": [8.0, 8.9, 9.5], "optB88-vdW": [8.2, 9.1, 9.7], "RPBE": [7.9, 8.8, 9.4], "range": [0.4, 0.3, 0.3], "range_without_RPBE": [0.3, 0.2, 0.2]}}}, "in_rev-vdW-DF2": {"apart": {"SiH3*": "Si to 2 Sc; H to 1 Sc", "H*": "H to 2 Sc", "SiH2*": "Si to 4 Sc and 1 Si; H to 2 Sc (×2)"}, "along_the_path": {"before": {"eV_against_the_top_on_the_structures_mesh": -0.13, "parting_Si1–H2_Å": 1.8, "bonded": "Si to 4 Sc and 1 Si; H to 2 Sc (×2)"}, "top": {"eV_against_the_top_on_the_structures_mesh": 0.0, "parting_Si1–H2_Å": 1.97, "bonded": "Si to 4 Sc and 1 Si; H to 2 Sc; H to 1 Sc"}, "after": {"eV_against_the_top_on_the_structures_mesh": -0.12, "parting_Si1–H2_Å": 3.0, "bonded": "Si to 2 Sc and 1 Si; H to 2 Sc; H to 1 Sc"}}, "at_the_top": {"bonds_to_the_slab_Å": {"Si1–Si(s)": [2.4], "Si1–Sc(s)": [2.99, 3.0, 3.08, 3.14], "H2–Sc(s)": [1.98, 2.13], "H3–Sc(s)": [2.07]}, "own_bonds_Å": {"Si1–H3": 1.69, "Si1–H4": 1.55}, "bader_charge_e": -1.13, "bader_charges_e": {"Si1": 0.79, "H2": -0.58, "H3": -0.67, "H4": -0.67}, "work_function_eV": {"clean": 2.93, "with_it": 3.39}, "d_band_centre_of_the_bonded_atoms_when_clean_eV": 1.38, "largest_move_of_a_slab_atom_Å": 0.31, "wavenumbers_cm-1": "67i 123 251 357 442 550 750 881 938 1235 1287 1763", "structure_Å": "Si1 0.00 0.00 1.68; H2 -1.35 1.38 1.29; H3 0.70 -1.53 1.71; H4 -1.36 -0.64 2.06; Si(s) 0.00 -0.06 -0.72; Sc(s) -2.57 0.05 0.15; Sc(s) 2.63 -0.01 0.09; Sc(s) 0.22 -2.68 0.06; Sc(s) -0.27 2.54 0.10"}}, "run_times": ["a search for a fragment's poses with the learned potential PET-MAD (68 atoms): 79 s on 16 vCPUs (Intel Xeon).", "a search for a step's saddles with the learned potential PET-MAD (68 atoms): 386 s on 16 vCPUs (AMD EPYC).", "rev-vdW-DF2 search for a saddle and its ends in our DFT code, with the learned potential PET-MAD choosing the steps, 2 runs (68 atoms): 213 to 960 s each on 16 vCPUs (AMD EPYC, Intel Xeon).", "rev-vdW-DF2 relaxation of a slab in our DFT code (64 atoms): 66 s on 16 vCPUs (Intel Xeon).", "rev-vdW-DF2 single point on a slab in our DFT code, with a search for lower electronic states, 3 runs (64 to 68 atoms): 26 to 326 s each on 16 vCPUs (AMD EPYC, Intel Xeon).", "r²SCAN+rVV10 single point on a slab in our DFT code, with a search for lower electronic states, 2 runs (64 to 68 atoms): 99 to 129 s each on 16 vCPUs (AMD EPYC).", "optB88-vdW single point on a slab in our DFT code, with a search for lower electronic states, 2 runs (64 to 68 atoms): 34 to 43 s each on 16 vCPUs (AMD EPYC, Intel Xeon).", "RPBE single point on a slab in our DFT code, with a search for lower electronic states, 2 runs (64 to 68 atoms): 38 to 48 s each on 16 vCPUs (Intel Xeon).", "searches for saddles and their ends with a learned potential, and not DFT (68 atoms): 14 s on one shared H100.", "rev-vdW-DF2 force constants of an adsorbate by finite differences in our DFT code (68 atoms): 227 s on 16 vCPUs (AMD EPYC)."]}